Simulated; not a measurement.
{"formula": "ZnGa8", "space_group": "I4/mmm", "property": "optical response and colour of a metal", "method": {"name": "r²SCAN", "program": "dft", "known_error": "In our tests on 21 metals, its reflectance near 633 nm missed the measured one by 4 percentage points in the median, but by 19 to 28 in copper, TiN and AuAl₂, and in an earlier test by 38 in VN."}, "notes": ["The spectrum is that of independent particles, without local fields or spin–orbit coupling. The free electrons' damping isn't calculated, but taken as 0.1 eV. The transitions between bands are smeared by 0.1 eV, and their lifetimes, which would smooth peaks and dips, are left out.", "A reflectance is a flat surface's at normal incidence, and the colour is that of its mirror reflection in daylight. They and ε are means over polarisations. The film is free-standing and has that mean ε, and the sunlight is AM1.5G. The sphere is far smaller than the wavelength, and a value for a range is a mean over photon energy.", "The lowest plasmon is taken as the first energy at which ε₁ rises through zero with an ε₂ under 2, or under 5 if that zero is sharp. The strongest peak of energy loss can lie far higher. Over 8 eV ε₁ often grazes zero, so the plasmon can be many eV wide, and another zero could have counted. Its energy hasn't been tested against measurement."], "values": {"unscreened_plasma_energy_of_free_electrons_eV": 10.65, "least_unscreened_plasma_energy_over_polarisations_eV": 10.6, "polarisation_of_plasmon_and_onset": "none, as they are those of the mean ε", "lowest_plasmon_eV": 13.71, "interband_onset_eV": null, "reflectance_percent": {"450 nm": 94, "550 nm": 93, "633 nm": 93, "650 nm": 93}, "permittivity_at_633_nm": {"ε1": -62, "ε2": 18}, "interband_ε2": {"0.5 eV": 170, "0.75 eV": 109, "1 eV": 77, "1.25 eV": 66, "1.5 eV": 47, "2 eV": 16, "3 eV": 4.2, "5 eV": 0.86}, "plasmonic_quality_−ε1/ε2_at_633_nm": 3.4, "colour_CIELAB": {"L*": 97, "a*": 0, "b*": 0, "C*": 0}, "sunlight_absorbed_by_an_opaque_piece_percent": 7, "daylight_through_a_10_nm_film_percent": 8, "width_of_hyperbolic_range_eV": 0.0, "absorption_of_a_small_sphere_in_water_um2_per_um3": {"400 to 700 nm": 1.7, "700 to 1350 nm": 0.59}, "mean_interband_ε2_from_800_to_2500_nm": 86}, "structure": {"cell": {"a": 8.733, "c": 4.11}, "sites": [["Zn", "2a", 0, 0, 0], ["Ga", "8h", 0.3366, 0.3366, 0], ["Ga", "8i", 0.33, 0, 0]], "relaxed_in": "r²SCAN", "starting_structure": "a guess, made by putting other elements into a known structure and scaling its cell"}, "ground_state": {"method": "r²SCAN", "program": "dft", "energy_above_hull_meV_per_atom": 134, "magnetic_order": "none"}, "notes_on_the_results": {"notes": ["The free electrons' plasma energy is 10.65 eV (10.7 across c and 10.6 along c). With the transitions between bands, the lowest plasmon lies at 13.71 eV, where the mean ε₁ rises through zero and ε₂, with the free electrons' part, is 0.11.", "The mean ε₂ of the transitions between bands is already over 1 at 0.3 eV, the lowest energy that is looked at, so no onset is given. But it falls under 1 higher up. Counting only energies below 5 eV, it stays there longest from 4.78 eV, and that stretch lasts up to 21 eV, as far as is looked. A clear window, in which it stays under 1 just above the plasmon, is looked for only where the plasmon lies under 5 eV.", "The absorption of a small sphere of it in water has no strong, clear peak between 0.5 and 5 eV, but rises to 18 μm² per μm³ by 5 eV. The sphere's plasmon needs ε₁ near −3.5 and a small ε₂."]}, "run_times": {"this_property": ["r²SCAN single point with independent-particle optics (9 atoms, 375 k-points, 108 bands, k·p interpolation between the k-points): 2.1 min on 4 vCPUs (AMD EPYC)."]}}